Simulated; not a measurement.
{"formula": "Ca2Ag3F7", "space_group": "Cmc2_1", "property": "relaxed structure and formation energy", "method": {"name": "r²SCAN", "program": "dft", "known_error": "On oxides and halides in our tests, it missed measured formation enthalpies by 0.07 eV per atom and volumes by 1% on average. Its competing phases and elements may have used any of our builds. Put on one zero, their energies agreed within 0.13 meV per atom in nine of ten, but about one magnetic run in fifty ended in another state."}, "notes": ["The hull is built from a list of measured and predicted phases of these elements, in the same method. Most of those were relaxed by a learned potential and then loosely by DFT, which in a few left the potential's cell as it was.", "In our tests the cohesive energies of 22 transition metals missed by 0.4 eV per atom on average, and a compound carries its elements' errors in proportion.", "A label such as Ag1 counts that element's sites, in the structure's order.", "The formation energy is relative to fcc Ag, fcc Ca and F₂ molecules.", "Our list of phases has no other structure of this formula, so none was compared.", "r²SCAN puts Cu's and Ag's filled d levels too high, so such a compound's gap is typically 1 to 2 eV too narrow, and can close."], "values": {"formation_energy_eV_per_atom": -2.628, "energy_above_hull_meV_per_atom": 74, "cohesive_energy_eV_per_atom": 4.2, "band_gap_eV": 1.86, "gap_is_direct": false, "least_direct_gap_eV": 1.96, "density_g_per_cm3": 4.89, "volume_Å3_per_atom": 15.19, "magnetic_order": "none", "dimensions_of_bonding": 3, "is_polar": true, "nearest_neighbours_Å": {"Ca–F": 2.23, "Ag–F": 2.28}, "neighbours": {"Ag1": "6 F (3 at 2.39, 1 at 2.48 and 2 at 2.57 Å) [distorted AgF₆ trigonal prism]", "Ag2": "5 F at 2.28 to 2.54 Å and 2 Ag at 3.19 Å [distorted AgF₅ square pyramid]", "Ca": "6 F at 2.23 to 2.30 Å [CaF₆ octahedron, angles 81 to 99°]", "F1, F2 and F3": "2 Ca at 2.23 to 2.30 Å and 2 Ag at 2.39 to 2.57 Å", "F4": "1 Ca at 2.27 Å and 3 Ag (1 at 2.28, 1 at 2.36 and 1 at 2.48 Å)"}, "shortest_distances_of_other_pairs_Å": {"Ag–Ca": 3.41}, "lowest_mixture_of_other_formulas": [{"formula": "AgF", "space_group": "P6_3/mmc", "share_of_atoms": 0.5, "formation_energy_eV_per_atom": -1.159, "structure_is_from": "our own calculations"}, {"formula": "CaF2", "space_group": "Fm-3m", "share_of_atoms": 0.5, "formation_energy_eV_per_atom": -4.245, "structure_is_from": "the Materials Project"}], "energy_above_that_mixture_meV_per_atom": 74}, "structure": {"cell": {"a": 21.08, "b": 5.689, "c": 6.081}, "sites": [["Ag", "4a", 0, 0.2208, 0], ["Ag", "8b", 0.2158, 0.3024, 0.1487], ["Ca", "8b", 0.102, 0.249, 0.5662], ["F", "4a", 0, 0.3799, 0.6209], ["F", "8b", 0.0698, 0.0548, 0.2684], ["F", "8b", 0.1393, 0.4509, 0.8585], ["F", "8b", 0.1951, 0.0802, 0.4679]], "relaxed_in": "r²SCAN", "before_relaxation": {"source": "a calculated one from the Alexandria database", "space_group": "Cmc2_1", "cell": {"a": 21.373, "b": 5.921, "c": 6.174}, "sites": [["Ag", "4a", 0, 0.2239, 0], ["Ag", "8b", 0.2055, 0.2732, 0.1218], ["Ca", "8b", 0.1008, 0.2513, 0.5553], ["F", "4a", 0, 0.382, 0.6111], ["F", "8b", 0.0718, 0.0464, 0.2622], ["F", "8b", 0.1348, 0.4526, 0.8473], ["F", "8b", 0.1976, 0.1084, 0.4759]]}}, "notes_on_the_results": {"notes": ["DFT reaches this structure both by itself and after a learned potential has taken the relaxation's first steps. No distortion of lower symmetry was looked for, except any that an order of spins or orbitals brings, so the crystal may be unstable against one.", "Through its 6 F, Ag1 shares edges with 2 Ag and 4 Ca, and corners with 2 Ag (Ag–F–Ag 129°) and 4 Ca. Through its 5 F, Ag2 shares edges with 2 Ca, and corners with 8 Ag (Ag–F–Ag 84 to 144°) and 3 Ca. Through its 6 F, Ca shares edges with 4 Ag, and corners with 5 Ag and 5 Ca (Ca–F–Ca 135 to 138°).", "The AgF in the mixture lies 20 meV per atom below a measured form, which is in space group Fm-3m (COD 9008598).", "No moments survive from a start with parallel spins.", "The band gap is indirect, from the zone-boundary point k = (0.5, 0.5, 0) to Γ. The least direct gap lies at Γ. Here k is in the reciprocal axes of the conventional cell."]}, "run_times": {"relaxation_and_ground_state": ["The learned potential PET-MAD, first guess at the structure, which DFT may not use (24 atoms): 19 s on 4 vCPUs (AMD EPYC).", "r²SCAN single point, 2 runs (24 atoms, 36 k-points, spin-polarised): 38 to 41 s each on 4 vCPUs (AMD EPYC).", "r²SCAN single point (24 atoms, 144 k-points): 17 s on 16 vCPUs (AMD EPYC).", "r²SCAN relaxation, 2 runs (24 atoms, 6 steps): 15 s (20 k-points) and 16 s (36 k-points) on 16 vCPUs (AMD EPYC).", "r²SCAN single point with band energies, 2 runs (24 atoms, 36 k-points): 18 s (bands at 26 k-points) and 27 s (bands at 74 k-points) on 16 vCPUs (AMD EPYC).", "Together these used 31 vCPU-minutes."]}}